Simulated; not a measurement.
{"material": "amorphous Si₀.₉Mg₀.₁O₁.₉ on SiGe₃", "family": "amorphous insulators on silicon, germanium and other cubic channels", "design": {"channel": "SiGe3", "host": "Si", "guest": "Mg", "share": 0.1, "nitrogen": 0}, "what": "one periodic stack of amorphous Si₀.₉Mg₀.₁O₁.₉ and SiGe₃(001), with two interfaces", "formula": "Mg5Ge64O107Si67", "method": "A stack is periodic, with two abrupt interfaces on SiGe₃(001), and has no native oxide, interlayer, hydrogen or fixed charge. The insulator has just enough extra anions to take the electrons of the faces' cut bonds. The channel is an unstrained, ordered cell of eight atoms, and not a random alloy. The insulator was melted and quenched between the faces by the learned potential PET-MAD, with every mass set to 25 u, under restraints that keep the channel whole, its back bonds free of anions, the anions apart and the film unpolarised. Then r²SCAN relaxed it for up to about eight steps at one k-point, with the channel's inner planes held, and lined up the two sides by the potentials at their atoms. The insulator's edges are medians over 6 cells of the glass alone, which PET-MAD quenched and r²SCAN relaxed. They are from PBE0 with 1/ε∞ of exact exchange, in one snapshot of PET-MAD's zero-point and 300 K vibrations. The channel's edges are HSE06's at r²SCAN's lattice, with the valence edge raised as spin–orbit coupling raises r²SCAN's. The code is our DFT code, but for the channel's lattice and spin–orbit shift and the glass's ε∞, which are VASP's.", "check_against_measurements": {"summary": "This method failed its check, against internal photoemission from one group on 12 channels and photoemission from seven groups on silicon. Between channels, a change in the insulator's conduction edge over the channel's valence edge was 0.68 eV off (root mean square), where 0.5 was allowed and predicting no change gives 0.70. A change of insulator was 0.69 eV off for electrons, against 0.64, and 0.87 for holes, against 0.92. Without silica, both were about twice as far off as predicting no change. Against internal photoemission, the conduction edges of insulators other than silica lay 0.5 eV too low on silicon, on average, and 0.5 eV too high on germanium. Barriers for holes were 0.7 eV too high on average, and Al₂O₃'s and HfO₂'s on silicon 0.9 to 2.3 eV too high. Nine of the alloy channels weren't compared, SiGe among them. The channel's gap, which the barrier for electrons subtracts, is unchecked, as are the density, the permittivity and the bonds.", "properties": {}}, "caveats": ["The potential feels no long-range field, and it sets where the ions near the interface end up, and so the interface's dipole. Melting eight pairs again in r²SCAN moved their mean barriers by up to 0.7 eV, and the standard errors leave that out.", "A stack has a gap if r²SCAN gives it over 0.3 eV at its one k-point. The others are averaged in, and the mean is unsound if they are the majority.", "By our own rule, a cell is partly crystallised if its cations' strongest Bragg peak is over half a perfect crystal's. Glassy ones have 0.15 to 0.4 of it, and some lie between.", "The hybrid's gaps of these glasses can miss those of real films by about 2 eV either way. Silica's is 9.9 eV against a measured 8.9 (Afanas'ev and Stesmans, 2000)."], "this_stack": {"electron_barrier_ev": 2.694, "hole_barrier_ev": 5.36, "r2scan_gap_at_one_k_point_ev": 0.352}, "mean_of_all_stacks": {"electron_barrier_ev": 3.757, "hole_barrier_ev": 4.295, "percent_with_a_gap": 50.0}, "partly_crystallised": false, "strongest_bragg_peak_of_the_cations": 0.182, "mean_atom_of_the_channel_faces": {"bonds_to_insulator_anions": 2.0, "bonds_to_insulator_cations": 0.0, "bonds_along_the_face": 0.0, "share_with_under_four_bonds": 0.062}, "largest_force_left_ev_angstrom": 0.632, "quench_ps": 13.8, "structure_from_learned_potential": {"lattice_angstrom": [[11.229, 0.0, 0.0], [0.0, 11.229, 0.0], [0.0, 0.0, 32.542]], "sites_fractional": [["Ge", 0.0115, 0.9988, 0.4319], ["Ge", 0.1666, 0.2556, 0.466], ["Ge", 0.0142, 0.5034, 0.4184], ["Ge", 0.2063, 0.7231, 0.4235], ["Ge", 0.4976, 0.0308, 0.4249], ["Ge", 0.7222, 0.2272, 0.4247], ["Ge", 0.505, 0.5276, 0.4413], ["Ge", 0.8155, 0.8138, 0.4254], ["Ge", 0.3468, 0.1504, 0.3865], ["Ge", 0.3702, 0.6203, 0.39], ["Ge", 0.8696, 0.1146, 0.3864], ["Ge", 0.8695, 0.632, 0.3839], ["Si", 0.1528, 0.3533, 0.3924], ["Si", 0.1211, 0.8786, 0.3816], ["Si", 0.6171, 0.3866, 0.3908], ["Si", 0.6254, 0.8779, 0.3904], ["Si", 0.2521, 0.0021, 0.344], ["Si", 0.2533, 0.4913, 0.3472], ["Si", 0.7434, 0.9936, 0.3445], ["Si", 0.7444, 0.4989, 0.3461], ["Ge", 0.0058, 0.248, 0.3487], ["Ge", 0.999, 0.7515, 0.3416], ["Ge", 0.4984, 0.256, 0.3461], ["Ge", 0.501, 0.7507, 0.3479], ["Ge", 0.1264, 0.1236, 0.3019], ["Ge", 0.3736, 0.3764, 0.3019], ["Ge", 0.1264, 0.6236, 0.3019], ["Ge", 0.3736, 0.8764, 0.3019], ["Ge", 0.6264, 0.1236, 0.3019], ["Ge", 0.8736, 0.3764, 0.3019], ["Ge", 0.6264, 0.6236, 0.3019], ["Ge", 0.8736, 0.8764, 0.3019], ["Ge", 0.0014, 0.9986, 0.2578], ["Ge", 0.2486, 0.2514, 0.2578], ["Ge", 0.0014, 0.4986, 0.2578], ["Ge", 0.2486, 0.7514, 0.2578], ["Ge", 0.5014, 0.9986, 0.2578], ["Ge", 0.7486, 0.2514, 0.2578], ["Ge", 0.5014, 0.4986, 0.2578], ["Ge", 0.7486, 0.7514, 0.2578], ["Ge", 0.3736, 0.1236, 0.2147], ["Ge", 0.3736, 0.6236, 0.2147], ["Ge", 0.8736, 0.1236, 0.2147], ["Ge", 0.8736, 0.6236, 0.2147], ["Si", 0.1264, 0.3764, 0.2147], ["Si", 0.1264, 0.8764, 0.2147], ["Si", 0.6264, 0.3764, 0.2147], ["Si", 0.6264, 0.8764, 0.2147], ["Si", 0.2486, 0.9986, 0.1725], ["Si", 0.2486, 0.4986, 0.1725], ["Si", 0.7486, 0.9986, 0.1725], ["Si", 0.7486, 0.4986, 0.1725], ["Ge", 0.0014, 0.2514, 0.1725], ["Ge", 0.0014, 0.7514, 0.1725], ["Ge", 0.5014, 0.2514, 0.1725], ["Ge", 0.5014, 0.7514, 0.1725], ["Ge", 0.1264, 0.1236, 0.1294], ["Ge", 0.3736, 0.3764, 0.1294], ["Ge", 0.1264, 0.6236, 0.1294], ["Ge", 0.3736, 0.8764, 0.1294], ["Ge", 0.6264, 0.1236, 0.1294], ["Ge", 0.8736, 0.3764, 0.1294], ["Ge", 0.6264, 0.6236, 0.1294], ["Ge", 0.8736, 0.8764, 0.1294], ["Ge", 0.0086, 0.9962, 0.0849], ["Ge", 0.253, 0.2583, 0.0817], ["Ge", 0.0041, 0.5039, 0.082], ["Ge", 0.2525, 0.7519, 0.0826], ["Ge", 0.499, 0.0021, 0.0857], ["Ge", 0.751, 0.2549, 0.0877], ["Ge", 0.4941, 0.5046, 0.087], ["Ge", 0.7586, 0.749, 0.0849], ["Ge", 0.3932, 0.1414, 0.039], ["Ge", 0.3573, 0.6033, 0.0398], ["Ge", 0.8804, 0.1293, 0.0464], ["Ge", 0.8878, 0.6367, 0.036], ["Si", 0.1575, 0.4143, 0.038], ["Si", 0.1439, 0.8946, 0.0386], ["Si", 0.6391, 0.397, 0.0495], ["Si", 0.6296, 0.8762, 0.0475], ["Si", 0.2667, 0.0283, 0.9965], ["Si", 0.1839, 0.533, 0.9734], ["Si", 0.6856, 0.0124, 0.9972], ["Si", 0.7358, 0.5236, 0.0025], ["Ge", 0.0136, 0.2722, 0.0175], ["Ge", 0.0266, 0.7697, 0.9922], ["Ge", 0.5551, 0.2633, 0.0011], ["Ge", 0.523, 0.7172, 0.0103], ["O", 0.1146, 0.2767, 0.9135], ["O", 0.3378, 0.3847, 0.5497], ["O", 0.2997, 0.8587, 0.8766], ["Mg", 0.7973, 0.029, 0.8148], ["O", 0.0669, 0.4736, 0.9517], ["O", 0.579, 0.213, 0.7416], ["Si", 0.3947, 0.5124, 0.535], ["Si", 0.7027, 0.3637, 0.929], ["Si", 0.9438, 0.4656, 0.6165], ["Si", 0.4763, 0.321, 0.7417], ["Si", 0.5171, 0.1615, 0.5741], ["O", 0.6744, 0.1135, 0.6776], ["O", 0.5336, 0.973, 0.7274], ["O", 0.5089, 0.8891, 0.6555], ["O", 0.1707, 0.2126, 0.7445], ["Si", 0.1898, 0.4723, 0.656], ["O", 0.7097, 0.6354, 0.5345], ["O", 0.2492, 0.6948, 0.7479], ["O", 0.8866, 0.6594, 0.6716], ["Si", 0.1601, 0.8712, 0.4987], ["O", 0.8623, 0.4313, 0.6562], ["O", 0.4347, 0.3285, 0.7892], ["O", 0.4026, 0.0516, 0.8487], ["O", 0.111, 0.3194, 0.5126], ["Si", 0.7128, 0.3214, 0.5688], ["O", 0.8106, 0.3425, 0.5353], ["Mg", 0.7648, 0.5718, 0.8588], ["O", 0.094, 0.944, 0.7534], ["O", 0.2818, 0.4168, 0.6238], ["Si", 0.7368, 0.5816, 0.5784], ["O", 0.3098, 0.6283, 0.5343], ["O", 0.6049, 0.1212, 0.8858], ["Si", 0.7149, 0.1207, 0.6291], ["O", 0.6847, 0.4523, 0.5881], ["O", 0.8952, 0.8307, 0.7387], ["O", 0.9388, 0.9383, 0.8156], ["O", 0.1102, 0.6107, 0.4444], ["O", 0.6806, 0.8058, 0.7765], ["O", 0.5895, 0.6522, 0.4594], ["O", 0.4292, 0.0896, 0.5447], ["O", 0.1196, 0.5366, 0.5539], ["O", 0.5212, 0.7116, 0.7149], ["Si", 0.6276, 0.0874, 0.7234], ["O", 0.6759, 0.1548, 0.005], ["O", 0.2171, 0.285, 0.8189], ["Si", 0.7492, 0.1354, 0.8903], ["O", 0.489, 0.5524, 0.5713], ["Si", 0.1849, 0.6651, 0.5576], ["O", 0.4756, 0.7709, 0.9617], ["O", 0.6585, 0.6747, 0.6096], ["O", 0.3004, 0.5004, 0.9442], ["Si", 0.0587, 0.9951, 0.7994], ["O", 0.776, 0.4462, 0.9625], ["O", 0.9782, 0.9793, 0.6842], ["Si", 0.3482, 0.0634, 0.504], ["O", 0.4427, 0.246, 0.6063], ["O", 0.4971, 0.5692, 0.6537], ["Si", 0.4718, 0.906, 0.9474], ["O", 0.167, 0.493, 0.8802], ["O", 0.7766, 0.2367, 0.924], ["O", 0.0637, 0.5223, 0.6382], ["Si", 0.6153, 0.8014, 0.8228], ["Si", 0.2027, 0.6187, 0.7873], ["O", 0.1509, 0.6739, 0.9773], ["O", 0.3729, 0.2763, 0.7108], ["O", 0.3429, 0.9619, 0.9605], ["O", 0.372, 0.4115, 0.8636], ["O", 0.8151, 0.9803, 0.9781], ["O", 0.701, 0.8454, 0.6969], ["Si", 0.2267, 0.7159, 0.7001], ["O", 0.2371, 0.9801, 0.5186], ["O", 0.4322, 0.9897, 0.4724], ["O", 0.1616, 0.365, 0.6876], ["Si", 0.5319, 0.0124, 0.8662], ["O", 0.061, 0.5914, 0.7847], ["O", 0.5749, 0.3276, 0.9506], ["Si", 0.3063, 0.51, 0.8934], ["O", 0.9444, 0.4191, 0.8835], ["O", 0.9273, 0.8406, 0.6216], ["Si", 0.3261, 0.3805, 0.8171], ["Si", 0.0671, 0.4138, 0.9056], ["O", 0.2782, 0.4965, 0.792], ["O", 0.6116, 0.1268, 0.4423], ["Si", 0.5511, 0.849, 0.7004], ["Si", 0.3765, 0.8578, 0.6363], ["Si", 0.8433, 0.3917, 0.4863], ["O", 0.1858, 0.9816, 0.8224], ["O", 0.3709, 0.6356, 0.8834], ["O", 0.8345, 0.0435, 0.6246], ["Mg", 0.0323, 0.7063, 0.6351], ["O", 0.9437, 0.4835, 0.5091], ["O", 0.7962, 0.1773, 0.8454], ["Si", 0.11, 0.253, 0.7871], ["O", 0.6881, 0.7168, 0.8514], ["Si", 0.2334, 0.2465, 0.702], ["Si", 0.0438, 0.4257, 0.5377], ["Si", 0.3501, 0.7444, 0.8516], ["Si", 0.2105, 0.0848, 0.6229], ["O", 0.3077, 0.974, 0.6187], ["Si", 0.1262, 0.1409, 0.9277], ["O", 0.9921, 0.3723, 0.583], ["O", 0.7027, 0.4258, 0.8843], ["O", 0.9047, 0.5013, 0.7329], ["O", 0.1808, 0.7088, 0.6043], ["O", 0.8098, 0.0044, 0.9002], ["O", 0.5723, 0.991, 0.9673], ["Si", 0.9577, 0.9752, 0.6343], ["O", 0.0823, 0.136, 0.4471], ["O", 0.7482, 0.2495, 0.6109], ["O", 0.2275, 0.1985, 0.5921], ["O", 0.9714, 0.8444, 0.945], ["O", 0.3117, 0.8116, 0.6783], ["O", 0.237, 0.7065, 0.824], ["O", 0.2503, 0.8105, 0.4655], ["O", 0.4215, 0.7515, 0.6058], ["Si", 0.2727, 0.9928, 0.8608], ["O", 0.9345, 0.3877, 0.4431], ["O", 0.4502, 0.4811, 0.4903], ["O", 0.6976, 0.5589, 0.6983], ["O", 0.2417, 0.5867, 0.6796], ["Mg", 0.781, 0.7696, 0.6452], ["O", 0.4705, 0.775, 0.8243], ["O", 0.6035, 0.0734, 0.6012], ["Si", 0.7137, 0.6304, 0.4847], ["O", 0.7808, 0.2636, 0.4718], ["O", 0.0326, 0.1392, 0.8006], ["O", 0.2098, 0.0704, 0.8961], ["O", 0.5092, 0.9098, 0.8997], ["O", 0.6373, 0.6217, 0.9895], ["O", 0.9985, 0.0773, 0.934], ["O", 0.1846, 0.132, 0.9741], ["Si", 0.9021, 0.9709, 0.9382], ["Si", 0.9546, 0.4925, 0.7794], ["O", 0.6253, 0.9503, 0.8326], ["Si", 0.7608, 0.8736, 0.7429], ["O", 0.2241, 0.1382, 0.6695], ["O", 0.8763, 0.5809, 0.5934], ["O", 0.3007, 0.1876, 0.4838], ["O", 0.745, 0.495, 0.4719], ["O", 0.0777, 0.0321, 0.6149], ["Si", 0.8397, 0.5372, 0.6907], ["Mg", 0.8383, 0.3467, 0.8465], ["O", 0.1225, 0.7705, 0.5312], ["O", 0.7989, 0.7408, 0.4737], ["O", 0.8462, 0.4971, 0.8118], ["O", 0.5992, 0.2541, 0.5488], ["Si", 0.5095, 0.6378, 0.6099], ["O", 0.0145, 0.3606, 0.7854], ["O", 0.5124, 0.4569, 0.7267], ["Si", 0.0174, 0.8826, 0.7181], ["Si", 0.5553, 0.5718, 0.6995], ["Si", 0.3201, 0.3118, 0.5921], ["O", 0.7421, 0.0223, 0.7509], ["O", 0.036, 0.9181, 0.4784], ["O", 0.0916, 0.774, 0.6946]]}, "structure_after_r2scan": {"lattice_angstrom": [[11.229, 0.0, 0.0], [0.0, 11.229, 0.0], [0.0, 0.0, 32.542]], "sites_fractional": [["Ge", 0.9976, 0.9877, 0.4306], ["Ge", 0.1493, 0.2415, 0.4654], ["Ge", 0.0039, 0.4969, 0.416], ["Ge", 0.1971, 0.7144, 0.4225], ["Ge", 0.4948, 0.0239, 0.4263], ["Ge", 0.7165, 0.2176, 0.4275], ["Ge", 0.487, 0.513, 0.4389], ["Ge", 0.8082, 0.8092, 0.4282], ["Ge", 0.3511, 0.1405, 0.385], ["Ge", 0.3622, 0.6162, 0.3891], ["Ge", 0.8626, 0.1093, 0.3875], ["Ge", 0.8587, 0.6317, 0.3834], ["Si", 0.1492, 0.3392, 0.3915], ["Si", 0.1158, 0.8743, 0.3822], ["Si", 0.6147, 0.3789, 0.3927], ["Si", 0.6209, 0.8707, 0.3894], ["Si", 0.2469, 0.9976, 0.344], ["Si", 0.2467, 0.4871, 0.3471], ["Si", 0.7393, 0.9901, 0.3444], ["Si", 0.7398, 0.4939, 0.3461], ["Ge", 0.9976, 0.2424, 0.3482], ["Ge", 0.9941, 0.7478, 0.342], ["Ge", 0.4969, 0.2544, 0.346], ["Ge", 0.4957, 0.7469, 0.3471], ["Ge", 0.1264, 0.1236, 0.3019], ["Ge", 0.3736, 0.3764, 0.3019], ["Ge", 0.1264, 0.6236, 0.3019], ["Ge", 0.3736, 0.8764, 0.3019], ["Ge", 0.6264, 0.1236, 0.3019], ["Ge", 0.8736, 0.3764, 0.3019], ["Ge", 0.6264, 0.6236, 0.3019], ["Ge", 0.8736, 0.8764, 0.3019], ["Ge", 0.0014, 0.9986, 0.2578], ["Ge", 0.2486, 0.2514, 0.2578], ["Ge", 0.0014, 0.4986, 0.2578], ["Ge", 0.2486, 0.7514, 0.2578], ["Ge", 0.5014, 0.9986, 0.2578], ["Ge", 0.7486, 0.2514, 0.2578], ["Ge", 0.5014, 0.4986, 0.2578], ["Ge", 0.7486, 0.7514, 0.2578], ["Ge", 0.3736, 0.1236, 0.2147], ["Ge", 0.3736, 0.6236, 0.2147], ["Ge", 0.8736, 0.1236, 0.2147], ["Ge", 0.8736, 0.6236, 0.2147], ["Si", 0.1264, 0.3764, 0.2147], ["Si", 0.1264, 0.8764, 0.2147], ["Si", 0.6264, 0.3764, 0.2147], ["Si", 0.6264, 0.8764, 0.2147], ["Si", 0.2486, 0.9986, 0.1725], ["Si", 0.2486, 0.4986, 0.1725], ["Si", 0.7486, 0.9986, 0.1725], ["Si", 0.7486, 0.4986, 0.1725], ["Ge", 0.0014, 0.2514, 0.1725], ["Ge", 0.0014, 0.7514, 0.1725], ["Ge", 0.5014, 0.2514, 0.1725], ["Ge", 0.5014, 0.7514, 0.1725], ["Ge", 0.1264, 0.1236, 0.1294], ["Ge", 0.3736, 0.3764, 0.1294], ["Ge", 0.1264, 0.6236, 0.1294], ["Ge", 0.3736, 0.8764, 0.1294], ["Ge", 0.6264, 0.1236, 0.1294], ["Ge", 0.8736, 0.3764, 0.1294], ["Ge", 0.6264, 0.6236, 0.1294], ["Ge", 0.8736, 0.8764, 0.1294], ["Ge", 0.9982, 0.0055, 0.0824], ["Ge", 0.2448, 0.2477, 0.0855], ["Ge", 0.0048, 0.5092, 0.0794], ["Ge", 0.2454, 0.7534, 0.0842], ["Ge", 0.4963, 0.0001, 0.0859], ["Ge", 0.7617, 0.2448, 0.0848], ["Ge", 0.5011, 0.4966, 0.0889], ["Ge", 0.757, 0.7455, 0.084], ["Ge", 0.3763, 0.1315, 0.0403], ["Ge", 0.3541, 0.5952, 0.0469], ["Ge", 0.9025, 0.1542, 0.0326], ["Ge", 0.8779, 0.6305, 0.032], ["Si", 0.1783, 0.4811, 0.0275], ["Si", 0.1305, 0.886, 0.0384], ["Si", 0.6372, 0.3834, 0.0497], ["Si", 0.6129, 0.8599, 0.0474], ["Si", 0.2546, 0.0138, 0.9969], ["Si", 0.1452, 0.5441, 0.9618], ["Si", 0.6638, 0.9949, 0.9966], ["Si", 0.7227, 0.5099, 0.001], ["Ge", 0.0753, 0.3054, 0.0394], ["Ge", 0.0117, 0.7694, 0.9882], ["Ge", 0.5371, 0.2514, 0.0045], ["Ge", 0.5076, 0.7014, 0.0085], ["O", 0.1141, 0.2658, 0.917], ["O", 0.3118, 0.3641, 0.5473], ["O", 0.2638, 0.8369, 0.8729], ["Mg", 0.7589, 0.0113, 0.8105], ["O", 0.0319, 0.4709, 0.9433], ["O", 0.5424, 0.1936, 0.7368], ["Si", 0.3671, 0.4914, 0.5311], ["Si", 0.6733, 0.3469, 0.9291], ["Si", 0.9107, 0.4404, 0.6144], ["Si", 0.4388, 0.3004, 0.7365], ["Si", 0.4906, 0.144, 0.5721], ["O", 0.646, 0.1025, 0.6734], ["O", 0.4994, 0.9551, 0.7209], ["O", 0.47, 0.8652, 0.6505], ["O", 0.1376, 0.1831, 0.7407], ["Si", 0.1552, 0.4451, 0.6535], ["O", 0.6797, 0.6117, 0.5326], ["O", 0.215, 0.6714, 0.7449], ["O", 0.8515, 0.6365, 0.6684], ["Si", 0.1412, 0.8533, 0.4981], ["O", 0.8318, 0.4061, 0.6547], ["O", 0.3967, 0.3074, 0.784], ["O", 0.3661, 0.0298, 0.8458], ["O", 0.0956, 0.3033, 0.5128], ["Si", 0.6791, 0.3111, 0.5671], ["O", 0.7563, 0.3763, 0.5334], ["Mg", 0.7104, 0.5483, 0.8515], ["O", 0.0576, 0.9175, 0.7517], ["O", 0.25, 0.3921, 0.6217], ["Si", 0.7044, 0.5509, 0.5757], ["O", 0.2806, 0.6064, 0.5321], ["O", 0.5683, 0.0981, 0.8842], ["Si", 0.6898, 0.1023, 0.6251], ["O", 0.646, 0.4302, 0.5943], ["O", 0.8577, 0.8107, 0.7341], ["O", 0.8983, 0.9176, 0.8124], ["O", 0.1014, 0.5991, 0.4425], ["O", 0.641, 0.7905, 0.7709], ["O", 0.5638, 0.6391, 0.4596], ["O", 0.4045, 0.0702, 0.5433], ["O", 0.0958, 0.516, 0.5564], ["O", 0.4877, 0.6912, 0.7104], ["Si", 0.5932, 0.0695, 0.718], ["O", 0.6492, 0.1347, 0.007], ["O", 0.1808, 0.2618, 0.8144], ["Si", 0.7123, 0.1143, 0.8893], ["O", 0.4635, 0.5309, 0.5664], ["Si", 0.1597, 0.6463, 0.5571], ["O", 0.4552, 0.751, 0.9601], ["O", 0.6273, 0.6533, 0.606], ["O", 0.2669, 0.5001, 0.9365], ["Si", 0.0199, 0.9727, 0.797], ["O", 0.7532, 0.4299, 0.9603], ["O", 0.954, 0.9549, 0.6803], ["Si", 0.3276, 0.0461, 0.5018], ["O", 0.4156, 0.2277, 0.6043], ["O", 0.46, 0.5499, 0.649], ["Si", 0.4553, 0.8864, 0.9456], ["O", 0.1368, 0.4695, 0.8731], ["O", 0.7397, 0.2173, 0.9223], ["O", 0.0307, 0.4984, 0.6356], ["Si", 0.5717, 0.7856, 0.8163], ["Si", 0.164, 0.597, 0.784], ["O", 0.1211, 0.6862, 0.9594], ["O", 0.336, 0.2544, 0.7057], ["O", 0.333, 0.9492, 0.9609], ["O", 0.341, 0.3872, 0.8587], ["O", 0.8015, 0.9811, 0.9817], ["O", 0.6659, 0.8263, 0.6913], ["Si", 0.1919, 0.6891, 0.6971], ["O", 0.217, 0.9642, 0.5173], ["O", 0.415, 0.9761, 0.4704], ["O", 0.1226, 0.335, 0.6833], ["Si", 0.4951, 0.9912, 0.8636], ["O", 0.0228, 0.5685, 0.7805], ["O", 0.5485, 0.3129, 0.9528], ["Si", 0.2753, 0.4917, 0.8863], ["O", 0.9283, 0.3615, 0.8789], ["O", 0.8995, 0.8161, 0.6179], ["Si", 0.2894, 0.3577, 0.8128], ["Si", 0.0455, 0.388, 0.902], ["O", 0.2411, 0.4761, 0.7891], ["O", 0.604, 0.1201, 0.4466], ["Si", 0.5159, 0.8286, 0.6951], ["Si", 0.3381, 0.8294, 0.6314], ["Si", 0.8259, 0.3918, 0.4836], ["O", 0.1451, 0.9637, 0.8214], ["O", 0.3435, 0.6128, 0.8728], ["O", 0.8024, 0.0156, 0.6234], ["Mg", 0.9998, 0.6806, 0.6322], ["O", 0.9301, 0.4663, 0.5085], ["O", 0.7557, 0.1532, 0.8436], ["Si", 0.0744, 0.2285, 0.7824], ["O", 0.6398, 0.6953, 0.8442], ["Si", 0.1976, 0.2187, 0.698], ["Si", 0.0246, 0.4052, 0.5378], ["Si", 0.311, 0.7272, 0.8453], ["Si", 0.1782, 0.0608, 0.6185], ["O", 0.2705, 0.9471, 0.6145], ["Si", 0.1061, 0.1272, 0.9284], ["O", 0.9607, 0.3479, 0.5805], ["O", 0.6725, 0.4072, 0.8837], ["O", 0.8591, 0.4814, 0.7313], ["O", 0.1541, 0.69, 0.604], ["O", 0.7786, 0.9897, 0.9024], ["O", 0.5666, 0.965, 0.9615], ["Si", 0.9288, 0.9507, 0.6306], ["O", 0.055, 0.1272, 0.4506], ["O", 0.7322, 0.225, 0.6038], ["O", 0.2008, 0.176, 0.5888], ["O", 0.9463, 0.8444, 0.9437], ["O", 0.2768, 0.7824, 0.674], ["O", 0.193, 0.6891, 0.8201], ["O", 0.2366, 0.7915, 0.4673], ["O", 0.3895, 0.7284, 0.6001], ["Si", 0.236, 0.9725, 0.859], ["O", 0.9201, 0.3853, 0.4405], ["O", 0.4194, 0.4616, 0.4859], ["O", 0.6602, 0.5355, 0.6932], ["O", 0.2058, 0.5573, 0.6785], ["Mg", 0.7496, 0.7477, 0.6398], ["O", 0.4267, 0.7636, 0.8163], ["O", 0.5765, 0.0558, 0.5987], ["Si", 0.6905, 0.6224, 0.483], ["O", 0.7801, 0.2547, 0.4749], ["O", 0.9936, 0.1172, 0.796], ["O", 0.1788, 0.0489, 0.8954], ["O", 0.475, 0.8868, 0.8966], ["O", 0.6208, 0.6056, 0.9884], ["O", 0.9709, 0.0785, 0.9322], ["O", 0.1664, 0.1078, 0.9736], ["Si", 0.8777, 0.9703, 0.9391], ["Si", 0.9179, 0.4677, 0.7763], ["O", 0.5866, 0.9317, 0.8286], ["Si", 0.724, 0.8551, 0.7374], ["O", 0.1911, 0.1103, 0.6656], ["O", 0.8437, 0.5547, 0.5913], ["O", 0.2832, 0.1716, 0.4822], ["O", 0.7369, 0.4964, 0.4653], ["O", 0.0436, 0.0133, 0.6099], ["Si", 0.8027, 0.5152, 0.6876], ["Mg", 0.8009, 0.3213, 0.8467], ["O", 0.0998, 0.7544, 0.5312], ["O", 0.772, 0.7378, 0.4758], ["O", 0.8135, 0.4687, 0.8107], ["O", 0.5717, 0.2369, 0.5465], ["Si", 0.4802, 0.6169, 0.6052], ["O", 0.9832, 0.3382, 0.7775], ["O", 0.4741, 0.4365, 0.7218], ["Si", 0.9841, 0.858, 0.7152], ["Si", 0.5185, 0.5511, 0.6945], ["Si", 0.2923, 0.2903, 0.5893], ["O", 0.7066, 0.0038, 0.7458], ["O", 0.0199, 0.9014, 0.4768], ["O", 0.0567, 0.7471, 0.6924]]}, "definitions": "The barrier for holes is the channel's valence edge less the insulator's, and that for electrons is the insulator's conduction edge less the channel's. By our own rule, the glass's valence edge passes over one filled level for every 20 anions, which in oxides usually puts it 0.2 to 0.7 eV under the highest, and with nitrogen can put it further. Its conduction edge passes over up to as many empty levels that are spread over fewer than ten atoms.", "run_times": ["r²SCAN and HSE06 on the channel's crystal in our DFT code (8 atoms): 227 s on 16 vCPUs (AMD EPYC).", "melt, quench and vibrations of the glass with PET-MAD, 6 runs (116 atoms): 1,085 to 1,237 s each on 4 vCPUs (Intel Xeon).", "r²SCAN relaxation of the glass in our DFT code, 6 runs (116 atoms): 180 to 485 s each on 16 vCPUs (AMD EPYC, Intel Xeon).", "levels of the glass in our DFT code, once with HSE06 and twice with dielectric-dependent PBE0, 6 runs (116 atoms): 208 to 313 s each on 16 vCPUs (AMD EPYC).", "melt and quench of the insulator on the channel with PET-MAD, 10 runs (243 atoms): 544 to 1,040 s each on 16 vCPUs (AMD EPYC, Intel Xeon).", "r²SCAN relaxation of the stack in our DFT code, 10 runs (243 atoms): 198 to 669 s each on 16 vCPUs (AMD EPYC, Intel Xeon)."]}